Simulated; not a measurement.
{"formula": "BeCdSn2As4", "space_group": "I-4", "property": "point defect", "of": {"defect": "Li on Cd's site"}, "method": {"name": "DD-RSH-CAM supercell at one k-point, with the atoms held where r²SCAN+rVV10 left them after a search in PBEsol, and corrected for its size", "program": "VASP 6.6.1, with our DFT code for the band gap and the permittivities, and pydefect 0.10.1 for the correction", "known_error": "Four deep acceptors' levels were 0.4 to 1.2 eV deeper than measured."}, "notes": ["Those differ slightly, which adds to the error of any difference between the runs, and can by itself fail a check.", "Charges from +1 to −1 were calculated, in a supercell of 48 atoms whose images lie 10.9 Å apart. There, at one mean-value k-point, away from Γ, VASP relaxed eight defect structures with PBEsol, and then, with r²SCAN+rVV10, the best at each charge that the defect held. A relaxation stops, often at its first step in the second functional, once it is predicted to gain under 4 meV more in the first or 8 meV in the second, and that gain is counted. One that runs out of steps may have up to 50 meV left. The size correction (after Kumagai and Oba) uses a static permittivity of 13.9 to 14.1 by axis, from our DFT code's perturbation theory with r²SCAN. That functional gives this crystal a direct gap of only 0.51 eV, so the permittivity is a rough one, from a coarse k-mesh that avoids the points of high symmetry.", "Only the nearest neighbours are listed, so longer bonds may be left out.", "A shallow level's depth isn't the hybrid's own, since the model takes its mass and permittivity from the study in r²SCAN.", "The remaining notes are on the crystal's structure and ground state.", "With spin–orbit coupling a gap in r²SCAN+rVV10 is usually too narrow, so it needn't be nearer the real one than the gap without."], "caution": "Some of these results are doubtful; see the notes after them.", "values": {"host_band_gap_eV": 0.86, "stable_charges": [0, -1], "transition_levels": [{"charges": "0/-1", "above_valence_band_eV": 0.02, "below_conduction_band_eV": 0.84, "kind": "shallow acceptor"}]}, "structure": {"cell": {"a": 5.817, "c": 11.733}, "sites": [["Be", "2a", 0, 0, 0], ["Cd", "2c", 0, 0.5, 0.25], ["Sn", "2b", 0, 0, 0.5], ["Sn", "2d", 0, 0.5, 0.75], ["As", "8g", 0.2238, 0.2248, 0.8854]], "relaxed_in": "r²SCAN+rVV10", "starting_structure": "a calculated one from the Open Quantum Materials Database"}, "ground_state": {"method": "r²SCAN+rVV10", "program": "our DFT code", "energy_above_hull_meV_per_atom": 22, "magnetic_order": "none"}, "notes_on_the_results": {"notes": ["VASP then ran DD-RSH-CAM on two of the defect's structures and on the perfect cell, with the atoms held. Those are the states that were stable in r²SCAN or might become so, and the hybrid hasn't tested any other charge. The valence-band top is the perfect cell's highest level, moved by r²SCAN's step from its k-point to the true top, and the gap of 0.9 eV is DD-RSH-CAM's by our DFT code. These values leave out spin–orbit coupling, which narrows the ground state's gap by 0.10 eV. DD-RSH-CAM's share of exact exchange falls from 100% at short range to 8% at long range, which is the inverse of the crystal's electronic permittivity, and is half way between at 0.4 Å.", "As the Fermi level rises through the gap, the defect's charge goes from 0 to −1. (0/−1) is shallow: no deeper state of its hole was found, and a hydrogen-like model with a calculated band mass of 0.32 free-electron masses binds it by roughly 0.022 eV. No positive state was found to be stable in the gap.", "Counting from the valence-band top, the study from r²SCAN+rVV10's energies, in HSE06's gap of 0.8 eV, has (0/−1) shallow, about 0.022 eV from the valence-band top by a hydrogen-like model.", "At a charge of −1, it has 4 As at 2.49 Å, where Cd had 4 As at 2.61 Å.", "In DD-RSH-CAM some of the charge is in a band at a charge of 0, so that state is left out.", "These further numbers aren't settled. A state at a charge of 0 isn't counted, since some of the charge is in a band. If it is counted, then by DD-RSH-CAM's own states, at 0 and −1, (0/−1) lies 0.09 eV inside the valence band. The energy of so spread a hole depends on the cell. At its one k-point, the perfect crystal's highest filled level lies 0.40 eV below the valence-band top, and the hole gains up to 0.14 eV by exchange with itself.", "The remaining notes are on the crystal's structure and ground state.", "In r²SCAN+rVV10, a gap as narrow as this crystal's is often half the real one, or less."]}, "run_times": {"this_property": ["Our DFT code, r²SCAN DFPT permittivity and Born charges with their ground state (8 atoms, 200 k-points, further k-points of its own for the field's response): 1.8 min on 16 vCPUs (AMD EPYC).", "Our DFT code, RPA@r²SCAN dielectric matrix at one q-point with its ground state (8 atoms, 4 k-points, 828 empty bands, 150 eV screening cutoff): 13 s on 16 vCPUs (AMD EPYC).", "Our DFT code, DD-RSH-CAM single point (8 atoms, 75 k-points): 44 s on 16 vCPUs (AMD EPYC).", "Our DFT code, DD-RSH-CAM's screened stand-in single point with band energies (8 atoms, 75 k-points, bands at 1 k-point): 43 s on 16 vCPUs (AMD EPYC).", "Our DFT code, r²SCAN single point, 2 runs (8 atoms): 9 s (4×4×4 k-mesh) and 15 s (200 k-points) on 4 vCPUs (AMD EPYC).", "Our DFT code, r²SCAN single point with band energies, 2 runs (8 atoms, 128 k-points): 10 s (bands at 3 k-points) and 24 s (bands at 97 k-points) on 4 vCPUs (AMD EPYC).", "Our DFT code, HSE06 single point with band energies (8 atoms, 75 k-points, bands at 1 k-point): 44 s on 16 vCPUs (AMD EPYC).", "Our DFT code, r²SCAN single point with band energies (8 atoms, 5×5×5 k-mesh, bands at 4 k-points): 15 s on 4 vCPUs (AMD EPYC).", "Our DFT code, r²SCAN DFPT permittivity and Born charges with their ground state (8 atoms, 4×4×4 k-mesh): 3.2 min on 16 vCPUs (AMD EPYC).", "Our DFT code, r²SCAN DFPT Γ-point phonons with their ground state (8 atoms, 4×4×4 k-mesh): 11 min on 16 vCPUs (AMD EPYC).", "pydefect, finite-size charge corrections, 8 runs: 2 to 3 s each on 4 vCPUs (AMD EPYC), summing to 18 s.", "Its runs, timed or not, include those on the perfect crystal, and the semilocal search for the defect's structures."]}}